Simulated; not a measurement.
{"formula": "Ag6Au5Sb", "space_group": "Immm", "property": "Bader charges", "method": {"name": "r²SCAN, with Bader's analysis of the density", "program": "our DFT code", "known_error": "In our tests on over 100 crystals, our DFT code's and VASP's mean charges of an element differed by 0.01 e in the median, and by about 0.3 e at most, in perchlorates, where our DFT code's match a calculation with all the electrons."}, "notes": ["Sites are numbered by element in the order of the structure's list, and are given only where an element's atoms differ by 0.05 e or more.", "A Bader charge is not an oxidation state: in a salt it's usually smaller, and in an alloy it also counts how the atoms share the space.", "Our own script averages the atoms' charges, and gives any maximum of the density on a bond between two like atoms of a non-metal or metalloid to those atoms.", "Electrons between the atoms, as in an electride, count as an atom's unless the density has a maximum there.", "The values leave out spin–orbit coupling."], "values": {"mean_charges_e": {"Ag": 0.18, "Au": -0.27, "Sb": 0.28}, "charges_of_unlike_sites_e": {"Au1": -0.23, "Au2": -0.23, "Au3": -0.33}, "mean_basin_volumes_Å3": {"Ag": 16.3, "Au": 19.5, "Sb": 20.8}}, "structure": {"cell": {"a": 4.148, "b": 8.415, "c": 12.383}, "sites": [["Ag", "4g", 0, 0.2413, 0], ["Ag", "8l", 0, 0.2543, 0.3309], ["Au", "2b", 0, 0.5, 0.5], ["Au", "4i", 0, 0, 0.1663], ["Au", "4j", 0.5, 0, 0.3302], ["Sb", "2c", 0.5, 0.5, 0]], "relaxed_in": "r²SCAN", "starting_structure": "a calculated one from the Alexandria database"}, "ground_state": {"method": "r²SCAN", "program": "our DFT code", "energy_above_hull_meV_per_atom": 39, "magnetic_order": "none"}, "run_times": {"this_property": ["Our DFT code, r²SCAN single point with Bader charges (12 atoms, 400 k-points): 51 s on 4 vCPUs (AMD EPYC)."]}}